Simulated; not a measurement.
{"formula": "Ba2NiRh2", "space_group": "Immm", "property": "relaxed structure and formation energy", "method": {"name": "r²SCAN", "program": "dft", "known_error": "On alloys and other crystals with few anions or none in our tests, it missed measured formation enthalpies by 0.05 eV per atom and volumes by 1.5% on average. Its competing phases and elements may have used any of our builds. Put on one zero, their energies agreed within 0.13 meV per atom in nine of ten, but about one magnetic run in fifty ended in another state."}, "notes": ["A learned potential took the relaxation's first steps, and DFT finished it. No distortion of lower symmetry was looked for, except any that an order of spins or orbitals brings, so the crystal may be unstable against one.", "The hull is built from a list of measured and predicted phases of these elements, in the same method. Most of those were relaxed by a learned potential and then loosely by DFT, which in a few left the potential's cell as it was.", "In our tests the cohesive energies of 22 transition metals missed by 0.4 eV per atom on average, and a compound carries its elements' errors in proportion.", "The states at the Fermi level are averaged over about 0.1 eV.", "The formation energy is relative to bcc Ba, ferromagnetic fcc Ni and fcc Rh.", "Our list of phases has no other structure of this formula, so none was compared.", "The calculation leaves out spin–orbit coupling, which is strong on Rh, and can change or remove the moments, and with them the order and any gap."], "caution": "Some of these results are doubtful; see the notes after them.", "structure": {"cell": {"a": 4.432, "b": 5.263, "c": 10.057}, "sites": [["Ba", "4i", 0, 0, 0.3094], ["Ni", "2b", 0, 0.5, 0.5], ["Rh", "4g", 0, 0.2467, 0]], "relaxed_in": "r²SCAN", "before_relaxation": {"source": "a calculated one from the Alexandria database", "space_group": "Immm", "cell": {"a": 4.489, "b": 5.36, "c": 10.132}, "sites": [["Ba", "4i", 0, 0, 0.3092], ["Ni", "2b", 0, 0.5, 0.5], ["Rh", "4g", 0, 0.2463, 0]]}}, "values": {"formation_energy_eV_per_atom": -0.103, "energy_above_hull_meV_per_atom": 76, "cohesive_energy_eV_per_atom": 4.02, "band_gap_eV": 0.0, "states_at_fermi_level_per_eV_per_atom": 0.57, "unenhanced_sommerfeld_coefficient_mJ_per_K2_per_mol_of_atoms": 1.35, "density_g_per_cm3": 7.63, "volume_Å3_per_atom": 23.46, "magnetic_order": "antiferromagnetic", "kind_of_order_is_decided_in_this_method": true, "net_moment_μB_per_formula_unit": 0.0, "dimensions_of_bonding": 3, "is_polar": false, "nearest_neighbours_Å": {"Ni–Rh": 2.57, "Ba–Rh": 3.22}, "neighbours": {"Ba": "6 Rh (4 at 3.22 and 2 at 3.37 Å), 4 Ni (2 at 3.26 and 2 at 3.82 Å) and 5 Ba (4 at 3.64 and 1 at 3.83 Å)", "Ni": "4 Rh at 2.57 Å and 8 Ba (4 at 3.26 and 4 at 3.82 Å) [icosahedron]", "Rh": "2 Ni at 2.57 Å, 2 Rh at 2.60 and 2.67 Å and 6 Ba (4 at 3.22 and 2 at 3.37 Å)"}, "lowest_mixture_of_other_formulas": [{"formula": "BaRh", "space_group": "R-3m", "share_of_atoms": 0.8, "formation_energy_eV_per_atom": -0.223, "structure_is_from": "Alexandria"}, {"formula": "Ni", "share_of_atoms": 0.2}], "energy_above_that_mixture_meV_per_atom": 76}, "notes_on_the_results": {"notes": ["DFT often gives a metal weak moments that the real one lacks, so this one's may not be real."]}, "run_times": {"relaxation_and_ground_state": ["The learned potential PET-OMat, first guess at the structure, which DFT may not use (5 atoms): 12 s on 4 vCPUs (AMD EPYC).", "r²SCAN single point, 8 runs (5 atoms): from 9 s (75 k-points, spin-polarised) to 36 s (800 k-points, spin-polarised) on 4 vCPUs, summing to 3.0 min.", "r²SCAN single point, 10 runs (10 atoms, spin-polarised): from 10 s (216 k-points, light settings) to 21 s (400 k-points) on 16 vCPUs, summing to 2.8 min.", "r²SCAN relaxation, 3 runs (spin-polarised): from 16 s (5 atoms, 320 k-points, 6 steps) to 29 s (5 atoms, 800 k-points, 5 steps) on 16 vCPUs (AMD EPYC), summing to 68 s.", "r²SCAN single point with band energies (10 atoms, 400 k-points, bands at 254 k-points, spin-polarised): 53 s on 16 vCPUs (AMD EPYC).", "Together these used 91 vCPU-minutes."]}}